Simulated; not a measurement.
{"formula": "Bi6GeSe10", "space_group": "R-3m", "property": "phonon spectrum", "method": {"name": "harmonic phonons by finite displacements in r²SCAN+rVV10", "program": "Our DFT code for the forces and phonopy 4.13 for the dynamical matrices, with our own scripts for the force constants, their interpolation and the sums", "known_error": "In our tests of r²SCAN, 11 of 136 crystals with a measured structure had an imaginary mode, and in 7 crystals whose lowest mode was at 20i to 73i cm⁻¹, VASP's lay within 9 cm⁻¹ of it. Those tests had phonopy's usual interpolation, and not this one, which hasn't been tested against measurement. It's least sure for the softest sound waves, which it can make too stiff or too soft, above all in layers, chains or molecules."}, "notes": ["The force constants are from frozen waves at 4 distinct wavevectors, on a superlattice that is at least 8 Å across.", "The LO–TO splitting is from Born charges and ε∞ found by perturbation theory in our DFT code with r²SCAN.", "The zone's boundary is listed only where a wave doubles the cell.", "A negative frequency is an imaginary one.", "Wavevectors q are in the reciprocal axes of the conventional cell.", "The vibrations are calculated without spin–orbit coupling, which can shift them with such heavy atoms.", "The remaining notes are on the crystal's structure and ground state.", "The ground state's band edges weren't searched for again with spin–orbit coupling, so its gap with that may be too wide. The ground state's two gaps alone don't show whether spin–orbit coupling has inverted the bands.", "Without spin–orbit coupling, the gap in r²SCAN+rVV10 of a compound of Pb, Bi or Po can be far wider than the real one, as it is in PbTe and Bi₂Te₃.", "With spin–orbit coupling a gap in r²SCAN+rVV10 is usually too narrow, unless the bands are inverted, so it needn't be nearer the real one than the gap without."], "caution": "Some of these results are doubtful; see the notes after them.", "values": {"has_imaginary_modes": true, "most_imaginary_frequency_cm-1": -28, "most_imaginary_at": "q = (1/2, 0, 1/2)", "highest_frequency_cm-1": 185, "optical_frequencies_at_gamma_cm-1": [-24, -24, 14, 14, 17, 17, 20, 22, 30, 30, 39, 39, 40, 40, 50, 63, 63, 69, 72, 83, 83, 87, 87, 110, 113, 113, 133, 133, 135, 135, 136, 136, 138, 138, 139, 139, 139, 139, 151, 156, 161, 167, 181, 183, 183, 184, 185, 185], "frequencies_at_zone_boundary_cm-1": {"q = (1/2, 0, 1/2)": [-28, -26, 39, 40, 46, 47, 47, 48, 51, 53, 54, 55, 56, 57, 73, 73, 74, 80, 83, 88, 89, 89, 90, 91, 97, 99, 102, 107, 116, 120, 125, 126, 127, 128, 128, 133, 134, 135, 137, 138, 139, 143, 147, 149, 149, 159, 160, 162, 166, 168, 169], "q = (0, 1/2, 1)": [-28, -26, 39, 40, 46, 47, 47, 48, 51, 53, 54, 55, 56, 57, 73, 73, 74, 80, 83, 88, 89, 89, 90, 92, 97, 99, 102, 107, 116, 121, 124, 126, 127, 128, 129, 133, 133, 136, 137, 137, 140, 142, 148, 148, 149, 159, 160, 162, 167, 167, 169], "q = (0, 0, 3/2)": [-24, -24, 8, 8, 9, 9, 11, 12, 18, 18, 25, 30, 30, 39, 39, 40, 40, 50, 63, 63, 69, 72, 82, 82, 88, 88, 111, 113, 113, 133, 133, 134, 134, 136, 136, 138, 138, 139, 139, 139, 139, 156, 160, 161, 178, 182, 183, 183, 184, 185, 185]}, "dispersion_cm-1": {"(ζ, 0, 0)": {"ζ = 0": [-24, 0, 0, 0, 12, 14, 14, 17, 20, 22, 30, 30, 39, 39, 40, 40, 50, 51, 63, 67, 69, 72, 83, 87, 87, 110, 113, 113, 130, 133, 133, 135, 135, 136, 138, 138, 139, 139, 139, 139, 151, 156, 161, 167, 169, 181, 183, 183, 184, 185, 185], "ζ = 1/2*": [-28, -26, 39, 40, 46, 47, 47, 48, 51, 53, 54, 55, 56, 57, 73, 73, 74, 80, 83, 88, 89, 89, 90, 91, 97, 99, 102, 107, 116, 120, 124, 126, 127, 128, 129, 133, 134, 135, 137, 138, 139, 143, 147, 149, 149, 159, 160, 162, 166, 168, 169], "ζ = 3/4*": [33, 34, 36, 40, 44, 44, 45, 45, 45, 47, 47, 52, 54, 64, 69, 70, 71, 78, 79, 79, 89, 100, 104, 105, 106, 112, 120, 121, 122, 124, 124, 124, 127, 128, 129, 131, 132, 135, 142, 144, 146, 149, 151, 153, 163, 166, 168, 171, 174, 176, 180], "ζ = 3/2": [-28, -26, 39, 40, 46, 47, 47, 48, 51, 53, 54, 55, 56, 57, 73, 73, 74, 80, 83, 88, 89, 89, 90, 92, 97, 99, 102, 107, 116, 121, 124, 126, 127, 128, 129, 133, 133, 136, 137, 137, 140, 142, 148, 148, 149, 159, 160, 162, 167, 167, 169]}, "(ζ, ζ, 0)": {"ζ = 0": [-24, 0, 0, 0, 12, 14, 14, 17, 20, 22, 30, 30, 39, 39, 40, 40, 50, 51, 63, 67, 69, 72, 83, 87, 87, 110, 113, 113, 130, 133, 133, 135, 135, 136, 138, 138, 139, 139, 139, 139, 151, 156, 161, 167, 169, 181, 183, 183, 184, 185, 185], "ζ = 1/3*": [45, 45, 46, 47, 47, 48, 53, 57, 57, 61, 61, 61, 61, 69, 69, 81, 81, 91, 91, 94, 94, 106, 112, 112, 113, 116, 116, 116, 116, 119, 119, 121, 121, 126, 126, 126, 127, 127, 127, 127, 132, 132, 134, 134, 134, 152, 152, 153, 153, 153, 153], "ζ = 1/2": [-28, -26, 39, 40, 46, 47, 47, 48, 51, 53, 54, 55, 56, 57, 73, 73, 74, 80, 83, 88, 89, 89, 90, 92, 97, 99, 102, 107, 116, 121, 124, 126, 127, 128, 129, 133, 133, 136, 137, 137, 140, 142, 148, 148, 149, 159, 160, 162, 167, 167, 169]}, "(0, 0, ζ)": {"ζ = 0": [-24, -24, 0, 0, 0, 14, 14, 17, 17, 20, 22, 30, 30, 39, 39, 40, 40, 51, 63, 63, 69, 72, 83, 83, 87, 87, 111, 113, 113, 133, 133, 135, 135, 136, 136, 138, 138, 139, 139, 139, 139, 156, 160, 161, 178, 182, 183, 183, 184, 185, 185], "ζ = 3/4*": [-24, -24, 4, 4, 6, 12, 12, 17, 18, 18, 24, 30, 30, 39, 39, 40, 40, 50, 63, 63, 69, 72, 82, 82, 87, 87, 111, 113, 113, 133, 133, 135, 135, 136, 136, 138, 138, 139, 139, 139, 139, 156, 160, 161, 178, 182, 183, 183, 184, 185, 185], "ζ = 3/2": [-24, -24, 8, 8, 9, 9, 11, 12, 18, 18, 25, 30, 30, 39, 39, 40, 40, 50, 63, 63, 69, 72, 82, 82, 88, 88, 111, 113, 113, 133, 133, 134, 134, 136, 136, 138, 138, 139, 139, 139, 139, 156, 160, 161, 178, 182, 183, 183, 184, 185, 185]}}, "density_of_states": {"bin_width_cm-1": 10, "percent_of_modes": [0, 1, 2, 3, 12, 9, 3, 6, 4, 4, 6, 7, 12, 10, 6, 5, 6, 3, 1], "percent_imaginary": 0.4}, "mean_frequency_cm-1": null, "zero_point_energy_meV_per_atom": null, "vibrational_entropy_J_per_K_mol_atoms": null, "isochoric_heat_capacity_J_per_K_mol_atoms": null}, "structure": {"cell": {"a": 4.123, "c": 97.744}, "sites": [["Ge", "3a", 0, 0, 0], ["Bi", "6c", 0, 0, 0.2367], ["Bi", "6c", 0, 0, 0.2974], ["Bi", "6c", 0, 0, 0.4697], ["Se", "6c", 0, 0, 0.0519], ["Se", "6c", 0, 0, 0.1165], ["Se", "6c", 0, 0, 0.181], ["Se", "6c", 0, 0, 0.3492], ["Se", "6c", 0, 0, 0.4139]], "relaxed_in": "r²SCAN+rVV10", "starting_structure": "a guess, made by putting other elements into a known structure and scaling its cell"}, "ground_state": {"method": "r²SCAN+rVV10", "program": "our DFT code", "energy_above_hull_meV_per_atom": 12, "magnetic_order": "none"}, "notes_on_the_results": {"notes": ["For the interpolation, each force constant, apart from the dipoles' part, which is summed by Ewald's method, is shared among its pair's periodic images, with weights that fall as the seventh power of their distance, and the shares are then adjusted to meet Born and Huang's conditions of rotational invariance and zero stress. That leaves the modes at the superlattice's own wavevectors as they were calculated.", "There are imaginary modes at 4 of the 4 wavevectors that were calculated. The lowest calculated mode is 28i cm⁻¹ at q = (1/2, 0, 1/2). It has 60% of its kinetic energy on Ge, 27% on Se and 13% on Bi. Ge moves furthest. So the crystal would distort at 0 K, unless zero-point motion prevents it. Heat can make such a structure stable, which harmonic phonons can't show.", "The optical frequencies at Γ are without the shift of the longitudinal modes, which takes none above the highest.", "The sums over the modes don't count as values, since they need every mode to be real. With every imaginary mode, which is 0.4% of all, taken as a real one of the same size, the sums over the zone give a mean frequency of 102 cm⁻¹, a zero-point energy of 19.0 meV per atom, and at 298 K an entropy of 45.8 and a heat capacity of 24.4 J/(K·mol of atoms).", "The dispersion's lines are in the reciprocal axes of the conventional cell, and run from Γ up to the wave that doubles the primitive cell. A point with * is interpolated, which is least sure for the lowest branches, and can make a real mode imaginary, or an imaginary one real. At ζ = 0 the longitudinal modes have their shift for that direction. On a superlattice under 10 Å across, a low mode with * can be off by half or more, as one was in our test of HfVGe."]}, "run_times": {"this_property": ["Our DFT code, r²SCAN+rVV10 single point, 64 runs: from 16 s (17 atoms, 200 k-points) to 6.9 min (34 atoms, 100 k-points) on 16 vCPUs (AMD EPYC), summing to 3.0 h.", "Our DFT code, r²SCAN DFPT permittivity and Born charges with their ground state (17 atoms, 100 k-points, further k-points of its own for the field's response): 3.1 min on 16 vCPUs (AMD EPYC).", "phonopy, phonon spectrum and thermal properties from given force constants (17 atoms): 10 s on 4 vCPUs (Intel Xeon).", "phonopy, phonon spectrum and thermal properties from given force constants (17 atoms): 38 s on 1 vCPU (Intel Xeon).", "phonopy, phonon density of states from given force constants (17 atoms): 9 s on 1 vCPU (Intel Xeon).", "phonopy, phonon dispersion from given force constants (17 atoms): 1 s on 1 vCPU (Intel Xeon).", "Together these used 48 vCPU-hours."]}}